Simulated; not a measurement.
{"material": "amorphous Mg₀.₈Ti₀.₂O₀.₈₇N₀.₂₂ on GaN", "family": "amorphous insulators on GaN and silicon carbide", "design": {"channel": "GaN", "host": "Mg", "guest": "Ti", "share": 0.2, "nitrogen": 0.2}, "what": "one cell of amorphous Mg₀.₈Ti₀.₂O₀.₈₇N₀.₂₂", "formula": "Mg48Ti12N12O54", "method": "Quenched from the melt with the learned potential PET-MAD, which also gave the vibrations, and relaxed with its cell in r²SCAN (our DFT code). The gap with vibrations is from one snapshot, so its difference from the gap at rest is noisy. A gap is at Γ. It passes over one filled level for every 20 anions, and up to as many empty ones that are spread over fewer than ten atoms. The optical permittivity is from r²SCAN in VASP.", "check_against_measurements": {"summary": "Barriers for holes were compared with 18 photoemission values from three groups, mostly of simple oxides on GaN. A change of insulator within one group's values was 0.63 eV off, against 1.03 eV for predicting no change, but among the metal oxides alone it was hardly better than predicting no change. Barriers for electrons failed the same check (1.6 eV off, no better than no change), and oxynitrides, the interface's own dipole and the other properties are unchecked.", "properties": {"barrier for holes": {"bar": "missed, with an error in a change of 0.63 eV, where 0.5 was allowed and predicting no change gives 1.03", "least_change_taken_as_resolved": "0.65 eV"}}, "failed": {"barrier for electrons": "an error in a change of 1.63 eV, against a bar of 0.50 and 1.60 for predicting no change"}}, "known_limit": "Against 12 measured cases on GaN and SiC, ten of this method's conduction edges were within about 0.8 eV, as often high as low. MgO's was about 3 eV too low, and that of an oxide of Al and Ti 1.5 eV too high. So a change in the barrier for electrons between insulators was no better than predicting none.", "caveats": ["By our own rule, a cell is partly crystallised if its cations' strongest Bragg peak is over half a perfect crystal's. Glassy ones have 0.15 to 0.4 of it, and some lie between.", "The hybrid's gaps of these glasses can miss those of real films by about 2 eV either way. Silica's is 9.9 eV against a measured 8.9 (Afanas'ev and Stesmans, 2000), and MgO's barriers on GaN are 2.3 eV for holes and 0.1 for electrons, against a measured 1.2 and 2.8 (Supardan and colleagues, 2019)."], "quench_ps": 14.7, "partly_crystallised": false, "density_g_cm3": 2.99, "optical_permittivity_zz": 3.68, "gap_ev": {"r2scan": 3.121, "hse06": 3.928, "dielectric_dependent_pbe0": 4.83, "dielectric_dependent_pbe0_with_vibrations": 4.67}, "cations": {"Mg": {"anions_around": 4.354, "median_bond_angstrom": 2.027}, "Ti": {"anions_around": 4.667, "median_bond_angstrom": 1.909}}, "largest_force_left_ev_angstrom": 0.025, "structure_from_learned_potential": {"lattice_angstrom": [[11.56, 0.0, 0.0], [0.0, 11.56, 0.0], [0.0, 0.0, 11.56]], "sites_fractional": [["Ti", 0.0169, 0.1741, 0.3912], ["O", 0.4802, 0.1224, 0.5324], ["N", 0.6986, 0.9473, 0.4841], ["O", 0.8249, 0.0302, 0.7301], ["O", 0.4298, 0.2172, 0.8587], ["O", 0.4808, 0.09, 0.2952], ["O", 0.9917, 0.9978, 0.8681], ["Mg", 0.4041, 0.5182, 0.1322], ["N", 0.5899, 0.7918, 0.648], ["Ti", 0.1382, 0.5168, 0.1607], ["O", 0.7153, 0.7449, 0.3488], ["N", 0.7057, 0.2393, 0.1579], ["N", 0.2452, 0.5877, 0.0344], ["O", 0.0689, 0.1659, 0.732], ["Mg", 0.554, 0.6235, 0.9145], ["O", 0.49, 0.628, 0.2427], ["Mg", 0.757, 0.136, 0.4853], ["Mg", 0.207, 0.7951, 0.2214], ["Mg", 0.3279, 0.8406, 0.4771], ["Mg", 0.9331, 0.7591, 0.6463], ["O", 0.4831, 0.8414, 0.4067], ["Mg", 0.4672, 0.795, 0.2388], ["Mg", 0.0624, 0.8819, 0.9659], ["Mg", 0.0436, 0.6901, 0.4043], ["Mg", 0.9819, 0.4207, 0.9467], ["Mg", 0.7613, 0.3348, 0.3301], ["Mg", 0.3075, 0.0836, 0.2952], ["Ti", 0.5457, 0.9011, 0.9989], ["O", 0.8642, 0.1908, 0.3538], ["Mg", 0.3082, 0.1191, 0.5219], ["Mg", 0.7715, 0.5908, 0.4037], ["Mg", 0.9695, 0.7151, 0.1117], ["Ti", 0.8893, 0.5209, 0.611], ["O", 0.3198, 0.1303, 0.6843], ["Mg", 0.2435, 0.3721, 0.4745], ["Mg", 0.2253, 0.3843, 0.9777], ["Mg", 0.3151, 0.7637, 0.9932], ["O", 0.2546, 0.9875, 0.4307], ["O", 0.8158, 0.8115, 0.7577], ["O", 0.2617, 0.4823, 0.2579], ["Mg", 0.6482, 0.6148, 0.6807], ["O", 0.9887, 0.8544, 0.3731], ["Mg", 0.7959, 0.2694, 0.0081], ["N", 0.0146, 0.5837, 0.2475], ["Mg", 0.9973, 0.0208, 0.6823], ["O", 0.6236, 0.6067, 0.4985], ["Mg", 0.681, 0.9484, 0.666], ["N", 0.092, 0.3708, 0.1073], ["O", 0.4887, 0.3761, 0.2668], ["N", 0.1285, 0.4504, 0.8488], ["Mg", 0.8552, 0.6742, 0.8804], ["Mg", 0.4926, 0.2441, 0.393], ["O", 0.5986, 0.8247, 0.1299], ["Mg", 0.948, 0.2708, 0.6808], ["Mg", 0.8162, 0.8803, 0.3637], ["O", 0.0697, 0.1001, 0.2601], ["O", 0.3379, 0.8156, 0.6438], ["O", 0.5974, 0.0921, 0.7372], ["Ti", 0.1472, 0.4831, 0.6836], ["Mg", 0.33, 0.319, 0.2293], ["O", 0.2639, 0.1704, 0.1605], ["Ti", 0.6188, 0.7859, 0.4804], ["Mg", 0.5403, 0.0073, 0.4265], ["Mg", 0.342, 0.1686, 0.0044], ["O", 0.3834, 0.4943, 0.4741], ["O", 0.1784, 0.7886, 0.8928], ["O", 0.1968, 0.6291, 0.7364], ["Ti", 0.1449, 0.606, 0.9002], ["Mg", 0.1901, 0.7958, 0.7222], ["Mg", 0.2683, 0.5873, 0.3989], ["Ti", 0.4587, 0.758, 0.7315], ["O", 0.1295, 0.5434, 0.486], ["O", 0.0029, 0.4144, 0.6275], ["O", 0.8977, 0.6592, 0.5121], ["Ti", 0.472, 0.1838, 0.6869], ["Mg", 0.7437, 0.4382, 0.8572], ["O", 0.3162, 0.2372, 0.3932], ["O", 0.7991, 0.2327, 0.6159], ["Mg", 0.4997, 0.3538, 0.935], ["O", 0.5248, 0.3328, 0.6542], ["Mg", 0.852, 0.5271, 0.1496], ["O", 0.0634, 0.8672, 0.6331], ["O", 0.6594, 0.2808, 0.8922], ["Mg", 0.8368, 0.1277, 0.1931], ["Ti", 0.0118, 0.1615, 0.8897], ["O", 0.0001, 0.6069, 0.9786], ["O", 0.8481, 0.4449, 0.4508], ["Mg", 0.6825, 0.3496, 0.5776], ["O", 0.8036, 0.6878, 0.124], ["Mg", 0.7512, 0.1838, 0.7666], ["O", 0.704, 0.6047, 0.8502], ["N", 0.1638, 0.2027, 0.9519], ["Mg", 0.618, 0.3975, 0.1536], ["N", 0.6884, 0.9564, 0.9426], ["O", 0.8335, 0.9598, 0.2109], ["Mg", 0.5161, 0.5168, 0.3727], ["Ti", 0.1084, 0.2089, 0.11], ["O", 0.7179, 0.4974, 0.2573], ["N", 0.2582, 0.3786, 0.6533], ["O", 0.2197, 0.7474, 0.3817], ["O", 0.9546, 0.157, 0.0627], ["O", 0.6517, 0.2679, 0.435], ["O", 0.0881, 0.3092, 0.4094], ["O", 0.8991, 0.8243, 0.9731], ["Mg", 0.2206, 0.2389, 0.7614], ["Mg", 0.5745, 0.1248, 0.9024], ["O", 0.7514, 0.4715, 0.6751], ["Mg", 0.0002, 0.9475, 0.231], ["Mg", 0.4139, 0.4654, 0.638], ["O", 0.0791, 0.8456, 0.1294], ["Mg", 0.0965, 0.9324, 0.4759], ["O", 0.0175, 0.079, 0.5151], ["N", 0.8989, 0.2722, 0.8552], ["O", 0.3706, 0.3449, 0.0519], ["Mg", 0.5717, 0.1293, 0.1656], ["O", 0.5445, 0.4962, 0.0244], ["O", 0.9368, 0.6121, 0.7336], ["Ti", 0.8317, 0.9281, 0.8597], ["N", 0.47, 0.7895, 0.9001], ["Mg", 0.769, 0.8546, 0.0924], ["Mg", 0.657, 0.6626, 0.2025], ["O", 0.4809, 0.5949, 0.7412], ["O", 0.8257, 0.4368, 0.012], ["Mg", 0.0116, 0.4567, 0.3978], ["O", 0.3422, 0.8392, 0.1414], ["O", 0.4859, 0.0562, 0.0312]]}, "structure_after_r2scan": {"lattice_angstrom": [[11.653, -0.068, -0.005], [-0.068, 11.494, -0.108], [-0.005, -0.108, 11.501]], "sites_fractional": [["Ti", 0.018, 0.1726, 0.3907], ["O", 0.477, 0.1225, 0.5323], ["N", 0.6986, 0.9485, 0.484], ["O", 0.8254, 0.0289, 0.731], ["O", 0.4311, 0.2171, 0.8595], ["O", 0.4822, 0.0885, 0.2946], ["O", 0.9931, 0.9933, 0.8649], ["Mg", 0.4022, 0.522, 0.1282], ["N", 0.588, 0.7939, 0.648], ["Ti", 0.1391, 0.5164, 0.1626], ["O", 0.7143, 0.7441, 0.3501], ["N", 0.7077, 0.2407, 0.1563], ["N", 0.2442, 0.5888, 0.0371], ["O", 0.0688, 0.1639, 0.7325], ["Mg", 0.5543, 0.6273, 0.9139], ["O", 0.4904, 0.6286, 0.2413], ["Mg", 0.7613, 0.1337, 0.4834], ["Mg", 0.2063, 0.8033, 0.2261], ["Mg", 0.3283, 0.844, 0.4785], ["Mg", 0.9338, 0.7572, 0.6455], ["O", 0.4829, 0.8415, 0.4081], ["Mg", 0.4677, 0.7962, 0.2382], ["Mg", 0.0615, 0.8804, 0.9661], ["Mg", 0.0406, 0.6896, 0.404], ["Mg", 0.9819, 0.4203, 0.9465], ["Mg", 0.7604, 0.332, 0.3287], ["Mg", 0.3098, 0.0825, 0.2929], ["Ti", 0.5472, 0.9032, 0.9993], ["O", 0.867, 0.1899, 0.3504], ["Mg", 0.3065, 0.1226, 0.5213], ["Mg", 0.7695, 0.5901, 0.4053], ["Mg", 0.9697, 0.7145, 0.1133], ["Ti", 0.8895, 0.5169, 0.6089], ["O", 0.3195, 0.1274, 0.6852], ["Mg", 0.2427, 0.3734, 0.472], ["Mg", 0.225, 0.3835, 0.9776], ["Mg", 0.3136, 0.7674, 0.9957], ["O", 0.2542, 0.9881, 0.4291], ["O", 0.8163, 0.8083, 0.7553], ["O", 0.26, 0.4825, 0.2609], ["Mg", 0.6493, 0.6177, 0.6797], ["O", 0.9875, 0.8532, 0.3702], ["Mg", 0.7913, 0.2758, 0.0059], ["N", 0.0144, 0.5822, 0.2459], ["Mg", 0.9966, 0.0172, 0.6812], ["O", 0.6232, 0.6077, 0.4988], ["Mg", 0.6797, 0.9506, 0.6668], ["N", 0.092, 0.3698, 0.1065], ["O", 0.4909, 0.3747, 0.2711], ["N", 0.1273, 0.4482, 0.8495], ["Mg", 0.8573, 0.6737, 0.8791], ["Mg", 0.493, 0.2439, 0.3948], ["O", 0.599, 0.8263, 0.1294], ["Mg", 0.9479, 0.2659, 0.6825], ["Mg", 0.8162, 0.8797, 0.3633], ["O", 0.0765, 0.0972, 0.263], ["O", 0.3371, 0.8136, 0.6444], ["O", 0.5972, 0.0931, 0.7364], ["Ti", 0.146, 0.4796, 0.6841], ["Mg", 0.3325, 0.3212, 0.2316], ["O", 0.2668, 0.1716, 0.1603], ["Ti", 0.6182, 0.7882, 0.4802], ["Mg", 0.5417, 0.0088, 0.4265], ["Mg", 0.3434, 0.1696, 0.0039], ["O", 0.3807, 0.4994, 0.4761], ["O", 0.1794, 0.79, 0.8933], ["O", 0.199, 0.6265, 0.7381], ["Ti", 0.1458, 0.6061, 0.901], ["Mg", 0.1902, 0.7939, 0.722], ["Mg", 0.2643, 0.59, 0.4045], ["Ti", 0.4578, 0.758, 0.7302], ["O", 0.1262, 0.5428, 0.4881], ["O", 0.0008, 0.41, 0.629], ["O", 0.897, 0.6576, 0.5112], ["Ti", 0.4708, 0.1826, 0.6876], ["Mg", 0.739, 0.444, 0.8568], ["O", 0.3179, 0.2383, 0.3932], ["O", 0.7983, 0.2319, 0.6177], ["Mg", 0.4984, 0.3571, 0.9327], ["O", 0.5222, 0.333, 0.6541], ["Mg", 0.8505, 0.5285, 0.1512], ["O", 0.0649, 0.8644, 0.6313], ["O", 0.6584, 0.2853, 0.8906], ["Mg", 0.837, 0.1275, 0.1881], ["Ti", 0.0134, 0.1568, 0.891], ["O", 0.0021, 0.6101, 0.9764], ["O", 0.8497, 0.4433, 0.4476], ["Mg", 0.6799, 0.3444, 0.5799], ["O", 0.804, 0.689, 0.1259], ["Mg", 0.7526, 0.1822, 0.7684], ["O", 0.7031, 0.6095, 0.8502], ["N", 0.1671, 0.2001, 0.9511], ["Mg", 0.6152, 0.3986, 0.1559], ["N", 0.689, 0.9565, 0.9414], ["O", 0.8329, 0.9604, 0.2116], ["Mg", 0.5124, 0.5213, 0.3746], ["Ti", 0.1128, 0.2069, 0.1096], ["O", 0.7176, 0.498, 0.257], ["N", 0.2562, 0.3759, 0.6518], ["O", 0.2168, 0.7492, 0.3839], ["O", 0.9644, 0.1473, 0.0655], ["O", 0.6533, 0.2616, 0.4343], ["O", 0.0898, 0.3089, 0.4062], ["O", 0.8977, 0.8255, 0.9733], ["Mg", 0.2196, 0.236, 0.7615], ["Mg", 0.5739, 0.1268, 0.9019], ["O", 0.7509, 0.4716, 0.674], ["Mg", 0.9984, 0.9488, 0.2296], ["Mg", 0.4118, 0.4655, 0.639], ["O", 0.0799, 0.8453, 0.1301], ["Mg", 0.0969, 0.9314, 0.474], ["O", 0.0144, 0.0771, 0.5144], ["N", 0.9004, 0.2644, 0.8599], ["O", 0.3707, 0.3496, 0.0521], ["Mg", 0.5735, 0.1299, 0.1668], ["O", 0.5456, 0.4992, 0.0234], ["O", 0.9391, 0.6114, 0.7322], ["Ti", 0.8317, 0.9261, 0.8587], ["N", 0.4687, 0.7919, 0.9006], ["Mg", 0.7688, 0.8539, 0.0917], ["Mg", 0.657, 0.6626, 0.2026], ["O", 0.4818, 0.5953, 0.7415], ["O", 0.8269, 0.4423, 0.0077], ["Mg", 0.0115, 0.455, 0.3943], ["O", 0.3415, 0.8436, 0.1461], ["O", 0.4867, 0.0579, 0.0309]]}, "run_times": ["r²SCAN and HSE06 on the channel's crystal in our DFT code (4 atoms): 11 s on 16 vCPUs (Intel Xeon).", "melt, quench and vibrations of the glass with PET-MAD, 6 runs (126 atoms): 1,205 to 3,466 s each on 4 vCPUs (AMD EPYC, Intel Xeon).", "r²SCAN relaxation of the glass in our DFT code, 6 runs (126 atoms): 212 to 1,013 s each on 16 vCPUs (AMD EPYC, Intel Xeon).", "levels of the glass in our DFT code, once with HSE06 and twice with dielectric-dependent PBE0, 6 runs (126 atoms): 487 to 698 s each on 16 vCPUs (AMD EPYC, Intel Xeon).", "melt and quench of the insulator on the channel with PET-MAD, 10 runs (312 atoms): 672 to 2,044 s each on 16 vCPUs (AMD EPYC, Intel Xeon).", "r²SCAN relaxation of the stack in our DFT code, 10 runs (402 atoms): 300 to 1,123 s each on 16 vCPUs (AMD EPYC, Intel Xeon)."]}